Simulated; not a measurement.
{"step": "Al(CH3)3* → Al(CH3)2* + CH3*", "covered_by": "acac*, 3 in the cell, or 1.8 a nm²", "abbreviations": {"acac": "acetylacetonate, C5H7O2"}, "face": "Ru(10-15)", "about": "Part of a network of reactions for the thermal atomic layer deposition of Ru on itself. The slab was cut from the crystal at rev-vdW-DF2's lattice (a = 2.711, c = 4.276 Å), and is 7.2 Å thick, with its lowest 50% of atoms held. It has narrow (0001) terraces, between steps of both close-packed sorts. In rev-vdW-DF2's tests of this slab with Cl, CO and an adatom, a finer k-mesh than the energies' moved an energy of adsorption by up to 0.01 eV (0.6%), a wider cell (where the site was the same) by 0.01 eV (0.6%), and more held layers by 0.13 eV (7.0%), where the percentages are of those energies' mean size.", "method": "Plane-wave PAW DFT in our DFT code. rev-vdW-DF2 made the structures and vibrations, from starts that learned potentials proposed, and r²SCAN+rVV10, optB88-vdW and RPBE are single points on those structures. optB88-vdW is close kin to rev-vdW-DF2, so their agreement shows little. RPBE has no dispersion, so it binds large fragments too weakly, to the slab and to each other. A star marks what is adsorbed. Energies are electronic, with no zero-point energy unless they say so. PET-MAD ran with D3 dispersion. The slab is Ru100, with its lowest 50 atoms held, in a cell of 1.69 nm² by 25 Å, with a dipole correction. Its k-mesh is 2×2 shifted for structures and 2×2 shifted for energies, which are extrapolated from a Gaussian smearing of 0.2 eV. Each energy had a search for lower electronic states. rev-vdW-DF2's also tested for a magnet, and the other methods have spin only where it found one. In a bond or a structure the slab's atoms are marked (s) and the layer's (l), and z is from the slab's highest atom under the layer alone. Atoms count as bonded within 1.22 times the sum of their covalent radii plus 0.1 Å, and hollows of different stacking aren't told apart. Wavenumbers are with the slab held still, so by the reduced mass the stretch of a bond to one of its atoms is too low, by up to about half where that atom is much the lighter. The layer is held still too, so the stretch of a heavy atom's bond to one of its light atoms can be several times too low. The layer's copies are spectators, and whatever the equation names is added to them. Every structure has that same count, which stay whole on the slab but are arranged anew, and its energy is taken against the layer alone, as its own search arranged it, which needn't be the lowest way. What is added can squeeze the spectators into the rest of a small cell, which can cost more than on a wide face at this coverage. Only a metal atom that is added, bare or in a complex, may bond to spectators, and not if one of its ligands is their like. Any other bond to one counts as another species, and so as another step. Whether such a layer would form, or last at a process's temperature, isn't tested here. Each reactant and product is at its lowest found, in a cell of its own with the whole layer. But Al(CH3)3* was sought by landing the free molecule, so a lower form may lie behind a barrier. A path may pass through such a form, and the values still count from the given one.", "the_layer_alone_in_rev-vdW-DF2": {"copies_by_their_bonds": {"C to 1 Ru (×2); O to 1 Ru; O to 2 Ru": 1, "O to 2 Ru (×2)": 1, "C to 1 Ru (×2); O to 1 Ru (×2)": 1}}, "search": "The learned potential PET-MAD began 18 scans and 40 guesses with the bonds half made, tried tops in 64 further arrangements of the spectators, and refined the lowest. DFT tried 2 of its lowest paths, and a lower one may exist. Moves between sites, of the spectators too, are taken to be faster than the step.", "known_errors": ["Against 15 barriers of small molecules on Ru, Rh, Ir and NiAl, derived from measurements (three are those of functionals that match molecular beams, one of them RPBE), the mean absolute error was 0.41 eV (46% of the mean size) in rev-vdW-DF2, 0.50 (55%) in r²SCAN+rVV10, 0.35 (39%) in optB88-vdW and 0.16 (18%) in RPBE. On average rev-vdW-DF2 put the 7 from the gas 0.56 eV (77%) too low, the 5 splittings on the surface 0.29 eV (31%) too low and the 3 recombinations 0.28 eV (22%) too high. In rev-vdW-DF2, 29 differences between them of over 0.2 eV (0.87 on average) were 58% off, and 86% had the right sign. So rev-vdW-DF2 missed our pass mark (0.2 eV and 25%, with differences under 50% off and 85% right in sign). RPBE met it. Trends between faces are barely tested. No measured case had a halogen, a precursor or a large ligand, or was on Mo or a silicide.", "In all 26 whole reactions that were checked against tabulated enthalpies (of metal halides, carbonyls and RuO₄), all four methods put the way from the gaseous precursor to the film too far uphill, by a mean 1.6 to 1.9 eV a molecule (47% to 57% of the mean size). Their spread doesn't show this error, and how it's shared among the steps is unknown.", "That check is of clean faces. Among spectators only two values were checked, water's binding among O on Ru and CO's barrier to burning among O on Rh (with 0.44 of a layer, against the measured 0.5), and the mean absolute error was 0.18 eV (20% of the mean size) in rev-vdW-DF2, 0.33 (37%) in r²SCAN+rVV10, 0.18 (21%) in optB88-vdW and 0.27 (30%) in RPBE. These are too few for a pass.", "A lower arrangement may exist. A fragment that is no step's reactant has seldom had such a start.", "Of 161 random states and tops on covered faces, a search twice as long from another seed found one lower by over 0.1 eV for 29 (18%), by 1.12 eV at most, and only a higher one for 25. It found one for 1 of the 2 that had none.", "In 14 random cases with no spin in the narrower cells, VASP's r²SCAN+rVV10 gave the saddles' heights over their two ends within 0.008 eV of this program's on average (1.0% of their mean size), and 0.04 eV at worst."], "outcome": "The top is a saddle that was converged on DFT's forces, with a negative curvature along its mode. DFT relaxations from its two sides gave the structures before and after it. Those could stop at 0.05 eV/Å, so either may be a shelf and no true minimum.", "top_above_the_reactants_eV": {"covered": {"rev-vdW-DF2": 0.03, "r²SCAN+rVV10": 0.06, "optB88-vdW": 0.01, "RPBE": -0.01, "range": "0.07 eV, of values near zero (0.05 eV without RPBE)"}}, "top_above_the_free_molecule_eV": {"covered": {"rev-vdW-DF2": -2.66, "r²SCAN+rVV10": -3.03, "optB88-vdW": -2.57, "RPBE": -1.18, "range": "1.85 eV, 78% of their mean size (0.46 eV without RPBE)", "signs": "agree"}}, "entrance": "PET-MAD pressed the molecule through the layer onto the slab and lifted it off in several ways, and DFT relaxed only the highest point of the lowest one or two, with the height of its centre held and springs that keep its bonds from stretching far, which can raise it. A point whose layer then moved by over 0.8 Å is passed over, so the easiest way in may be lower. It lay 5.9 Å from the slab, and at -0.14 eV against the free molecule in rev-vdW-DF2. So no clear barrier over the gas was seen, but the potential may hide one further in. The layer moved by up to 0.6 Å in that relaxation, so a point further in may lie higher.", "rates": {"about": "By transition-state theory, at kT/h over the highest in free energy of the top and the two sides, with no tunnelling, diffusion or count of equivalent paths. Where two fragments meet, a constant is per site, and is to be multiplied by both coverages. The adsorbate's atoms vibrate harmonically on a rigid slab, with imaginary modes and those under 50 cm⁻¹ raised to that, which understates the entropy of what is loosely bound. They leave out the layer's own vibrations and the entropy of its arrangements. The products apart have no energy here, so no rise to them is counted.", "°C": [200, 300, 400], "forward": {"rev-vdW-DF2_zero_point_change_to_the_top_eV": -0.01, "rev-vdW-DF2_prefactor_over_the_top_at_300_°C_per_s": "3.9e+12", "log10_rate_constant_per_s": {"rev-vdW-DF2": [12.3, 12.4, 12.4], "r²SCAN+rVV10": [12.0, 12.1, 12.2], "optB88-vdW": [12.6, 12.6, 12.6], "RPBE": [12.8, 12.8, 12.8], "range": [0.8, 0.7, 0.6], "range_without_RPBE": [0.6, 0.5, 0.4]}}, "from_the_gas": {"about": "Of an ideal gas that is trapped at every collision, and then either leaves or takes this step, on 15 sites a nm². It assumes a free way to where the path begins, which may be a ready hole in the layer, so the real chance may be orders of magnitude lower.", "collisions_per_site_and_s_at_10_Pa": [9500.0, 8600.0, 8000.0], "log10_chance_per_collision_if_the_way_in_is_free": {"rev-vdW-DF2": [0.0, 0.0, 0.0], "r²SCAN+rVV10": [0.0, 0.0, 0.0], "optB88-vdW": [0.0, 0.0, 0.0], "RPBE": [0.0, 0.0, 0.0], "range": [0.0, 0.0, 0.0], "range_without_RPBE": [0.0, 0.0, 0.0]}}}, "in_rev-vdW-DF2": {"apart": {"Al(CH3)3*": "Al to 5 Ru; C to 1 Ru (×2)", "CH3*": "C to 2 Ru"}, "along_the_path": {"before": {"eV_against_the_top_on_the_structures_mesh": -0.03, "parting_Al1–C6_Å": 2.37, "bonded": "Al to 5 Ru; C to 1 Ru (×2)"}, "top": {"eV_against_the_top_on_the_structures_mesh": 0.0, "parting_Al1–C6_Å": 2.69, "bonded": "Al to 5 Ru; C to 1 Ru (×2)"}, "after": {"eV_against_the_top_on_the_structures_mesh": -0.02, "parting_Al1–C6_Å": 2.98, "bonded": "Al to 5 Ru; C to 1 Ru (×2)"}}, "at_the_top": {"bonds_to_the_slab_Å": {"Al1–Ru(s)": [2.58, 2.59, 2.62, 2.63, 2.78], "C2–Ru(s)": [2.18], "C6–Ru(s)": [2.14]}, "own_bonds_Å": {"Al1–C2": 2.32, "Al1–C10": 2.0}, "bader_charge_e": 0.65, "bader_charges_e": {"Al1": 2.01, "C2": -0.47, "C6": -0.33, "C10": -0.72}, "work_function_eV": {"the_layer_alone": 4.04, "with_it": 4.07}, "wavenumbers_cm-1": "96i 120 124 146 151 179 190 213 222 239 290 336 398 420 523 529 556 595 619 665 697 1135 1174 1211 1301 1357 1368 1372 1377 1407 2699 2887 2921 2935 2939 2985 3012 3028 3045", "to_the_nearest_spectators_Å": ["H4–O(l) 2.40", "H12–O(l) 2.66", "H12–O(l) 2.67"], "structure_Å": "Al1 0.00 0.00 0.55; C2 0.26 1.94 1.80; H3 1.07 2.58 2.21; H4 -0.69 2.48 1.88; H5 0.22 1.08 2.50; C6 2.19 -0.76 1.91; H7 3.25 -0.95 2.18; H8 1.65 -1.70 2.10; H9 1.83 0.04 2.57; C10 -1.32 -0.94 1.73; H11 -1.76 -0.21 2.43; H12 -2.22 -1.49 1.36; H13 -0.76 -1.71 2.27; Ru(s) -0.83 1.11 -1.64; Ru(s) 0.51 -1.35 -1.63; Ru(s) -2.13 -1.20 -0.76; Ru(s) 1.19 2.17 -0.15; Ru(s) 2.53 -0.24 -0.14; O(l) -0.41 4.86 1.82; O(l) -3.92 -3.45 1.95; O(l) -4.59 -0.35 1.85"}}, "notes": ["On the clean face's lowest proposed path DFT found no saddle, as it only falls towards the products, so there is no top to compare.", "Some of the clean face's values are from a cell of another width."], "doubts": ["Some of these results are doubtful; see the notes after them."], "notes_on_the_results": {"doubts": ["In rev-vdW-DF2 3 of 4 starts of Al(CH3)3* on the clean face didn't stay as they were. The lowest of those became Al(CH3)* + 2 CH3*, 1.38 eV below the given state, which may be short-lived.", "On PET-MAD 24 of 112 starts of Al(CH3)3* on the clean face broke up, so it may split as it lands. Its state is only the lowest that stayed whole."]}, "run_times": ["a search for a fragment's layers with the learned potential PET-MAD (240 atoms): 7,437 s on 16 vCPUs (AMD EPYC).", "anneals by molecular dynamics, and relaxations with a learned potential, and not DFT (142 atoms): 126 s on one shared H100.", "relaxations with a learned potential, and not DFT (142 atoms): 3 s on one shared H100.", "rev-vdW-DF2 relaxation of a slab in our DFT code, 4 runs (142 atoms): 330 to 714 s each on 16 vCPUs (AMD EPYC).", "rev-vdW-DF2 single point on a slab in our DFT code, with a search for lower electronic states, 4 runs (142 to 155 atoms): 78 to 861 s each on 16 vCPUs (AMD EPYC).", "a search for a fragment's poses with the learned potential PET-MAD (113 atoms): 1,422 s on 16 vCPUs (Intel Xeon).", "a search for a step's saddles with the learned potential PET-MAD, 2 runs (113 to 155 atoms): 867 to 4,124 s each on 16 vCPUs (Intel Xeon).", "a search for a fragment's poses among spectators with the learned potential PET-MAD (155 atoms): 3,113 s on 16 vCPUs (Intel Xeon).", "rev-vdW-DF2 search for a saddle and its ends in our DFT code, with the learned potential PET-MAD choosing the steps (155 atoms): 1,283 s on 16 vCPUs (AMD EPYC).", "r²SCAN+rVV10 single point on a slab in our DFT code, with a search for lower electronic states, 2 runs (142 to 155 atoms): 401 to 1,121 s each on 16 vCPUs (Intel Xeon).", "optB88-vdW single point on a slab in our DFT code, with a search for lower electronic states, 2 runs (142 to 155 atoms): 172 to 242 s each on 16 vCPUs (Intel Xeon).", "RPBE single point on a slab in our DFT code, with a search for lower electronic states, 2 runs (142 to 155 atoms): 61 to 64 s each on 16 vCPUs (AMD EPYC).", "rev-vdW-DF2 force constants of an adsorbate by finite differences in our DFT code, 3 runs (155 atoms): 969 to 3,615 s each on 16 vCPUs (AMD EPYC, Intel Xeon)."]}